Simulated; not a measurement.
{"formula": "Ag2MnSiS4", "space_group": "I-42m", "property": "magnetic ground state among collinear orders", "method": {"name": "r²SCAN", "program": "dft", "known_error": "On insulators without a U in our tests, it told rightly whether a magnet has a net moment or is an antiferromagnet in 124 of 135, missed measured ordered moments by 0.4 μB on average, and gave an order to 9 of 22 that really have none. Its competing phases and elements may have used one too. Put on one zero, their energies agreed within 0.13 meV per atom in nine of ten, but about one magnetic run in fifty ended in another state."}, "notes": ["The moments are spins alone, and a site's is that within a sphere whose radius is about 0.4 of its atom's shortest bond."], "caution": "Some of these results are doubtful; see the notes after them.", "values": {"magnetic_order": "antiferromagnetic", "kind_of_order_is_decided_in_this_method": true, "net_moment_μB_per_formula_unit": 0.0, "site_moments_μB": {"Mn": [4.23, -4.23]}, "list_of_orders": [{"order": "the ground state's order (spins opposed in half of the Mn–Mn pairs at 5.42 Å and half at 6.98 Å)", "energy_meV_per_magnetic_atom": -7.0}, {"order": "spins opposed in all of the Mn–Mn pairs at 5.42 Å and half at 6.98 Å", "energy_meV_per_magnetic_atom": -2.9}, {"order": "parallel spins", "energy_meV_per_magnetic_atom": 0}, {"order": "spins opposed in none of the Mn–Mn pairs at 5.42 Å and all at 6.98 Å", "energy_meV_per_magnetic_atom": 0.0}]}, "structure": {"cell": {"a": 5.419, "c": 11.663}, "sites": [["Ag", "4d", 0, 0.5, 0.25], ["Mn", "2a", 0, 0, 0], ["Si", "2b", 0, 0, 0.5], ["S", "8i", 0.2265, 0.2265, 0.3927]], "relaxed_in": "r²SCAN", "starting_structure": "a calculated one from the Alexandria database"}, "ground_state": {"method": "r²SCAN", "program": "dft", "energy_above_hull_meV_per_atom": 10}, "notes_on_the_results": {"notes": ["By their coarse meshes of k-points, the list's energies can be several meV off.", "Spins are opposed in half of the Mn–Mn pairs at 5.42 Å and in half at 6.98 Å. The spins form alternating (101) layers, 4.9 Å apart.", "This is the lowest state found from four collinear starts. The list's distances and energies, per Mn, are from rougher runs with fewer k-points, on the structure relaxed from parallel spins. With the full k-points, and relaxed only where that promised a gain, this state lies 7.0 meV per Mn below parallel spins. Relaxing this order promised next to no gain, so its structure is the one to which the parallel start relaxed.", "Without a U, the gap in r²SCAN of a compound with moments on an open d shell can be several times too narrow."]}}